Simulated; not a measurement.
{"formula": "KTcBr3", "space_group": "C2/m", "property": "orbital make-up of the electronic states", "method": {"name": "r²SCAN+rVV10, with Löwdin's projections of the states", "program": "our DFT code", "known_error": "In our tests on 61 crystals, our DFT code and VASP agreed within 0.05 eV on a centre and 1 point on a share nine times in ten, but another choice of orbitals often changes a share by 10 to 60% of itself, and typically moves a centre by 0.1 eV, or by 0.3 for an early metal's d and 0.7 for a metal's p."}, "notes": ["Our DFT code projects the states on free atoms' orbitals, made orthogonal by Löwdin's method, and our own script averages over energy, so counts and shares are approximate.", "A shell's centre is the mean energy of the middle 80% of its filled states, over all its element's atoms, and its marks are the means around their 10% and 90% points. Its count includes its share of the bonds, so a formally empty shell has one too.", "Energies are from the valence-band top, and states are counted down to −12 eV, or −17 for K 3p and Br 4p. A shell may have gaps between its marks, so its centre is a mean and needn't be a level. Weight in a distant band can pull a mark far out, and the centre too.", "The shares of the highest filled and the lowest empty state are means over any states that are degenerate with them. Those within 0.3 eV can differ, since a flatter band nearby can outweigh that state.", "The rest of the states lies in shells that aren't named, such as most elements' outer s, or in no orbital, as between the atoms. Most metals' empty p shells aren't projected on, so their neighbours' counts and shares take in part of that weight.", "These states are calculated without spin–orbit coupling, which would split Br 4p."], "caution": "The crystal's structure or ground state is in some doubt; see the notes after the results.", "structure": {"cell": {"a": 16.738, "b": 7.594, "c": 5.087, "beta": 106.3}, "sites": [["K", "4i", 0.1715, 0, 0.1682], ["Tc", "4i", 0.4538, 0, 0.3102], ["Br", "4g", 0, 0.2808, 0], ["Br", "8j", 0.1526, 0.2721, 0.6515]], "relaxed_in": "r²SCAN+rVV10", "starting_structure": "a calculated one from the Alexandria database"}, "values": {"filled_shells": {"K 3p": {"electrons_per_atom": 6.0, "centre_eV": -13.97, "lower_mark_eV": -14.0, "upper_mark_eV": -13.9}, "Tc 4d": {"electrons_per_atom": 5.9, "centre_eV": -3.06, "lower_mark_eV": -5.3, "upper_mark_eV": -0.3}, "Br 4p": {"electrons_per_atom": 5.5, "centre_eV": -3.74, "lower_mark_eV": -5.5, "upper_mark_eV": -2.3}}, "shares_within_0.3_eV_of_the_valence_band_top_percent": {"Tc 4d": 85, "Br 4p": 12, "the rest": 3}, "shares_within_0.3_eV_of_the_conduction_band_bottom_percent": {"Tc 4d": 61, "Br 4p": 30, "the rest": 8}, "shares_of_the_highest_filled_state_percent": {"Tc 4d": 87, "Br 4p": 11, "the rest": 2}, "shares_of_the_lowest_empty_state_percent": {"Tc 4d": 63, "Br 4p": 28, "the rest": 9}}, "ground_state": {"method": "r²SCAN+rVV10", "program": "our DFT code", "energy_above_hull_meV_per_atom": 100, "magnetic_order": "none"}, "notes_on_the_results": {"notes": ["The highest energy at which K 3p holds most of the states is −13.85 eV, and the next band begins 7.70 eV above that.", "The remaining notes are on the crystal's structure and ground state.", "At its size, the gap in r²SCAN+rVV10 is typically 20 to 40% too narrow, by our tests, and can be under half the real one."]}, "run_times": {"this_property": ["Our DFT code, r²SCAN+rVV10 single point with density of states (10 atoms, 80 k-points, 768-point k-mesh for the density of states): 16 s on 16 vCPUs (AMD EPYC)."]}}